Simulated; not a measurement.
{"formula": "ScZr4Rh", "space_group": "C2/m", "property": "relaxed structure and formation energy", "method": {"name": "r²SCAN", "program": "dft", "known_error": "On alloys and other crystals with few anions or none in our tests, it missed measured formation enthalpies by 0.05 eV per atom and volumes by 1.5% on average. Its competing phases and elements may have used any of our builds. Put on one zero, their energies agreed within 0.13 meV per atom in nine of ten, but about one magnetic run in fifty ended in another state."}, "notes": ["A learned potential took the relaxation's first steps, and DFT finished it. No distortion of lower symmetry was looked for, except any that an order of spins or orbitals brings, so the crystal may be unstable against one.", "The hull is built from a list of measured and predicted phases of these elements, in the same method. Most of those were relaxed by a learned potential and then loosely by DFT, which in a few left the potential's cell as it was.", "In our tests the cohesive energies of 22 transition metals missed by 0.4 eV per atom on average, and a compound carries its elements' errors in proportion.", "The states at the Fermi level are averaged over about 0.1 eV.", "A label such as Zr1 counts that element's sites, in the structure's order.", "The formation energy is relative to hcp Sc (ferromagnetic in r²SCAN, unlike the real metal; the moments lower that metal by about 40 meV per Sc atom), ω-Zr (lower in r²SCAN than its usual form) and fcc Rh.", "Our list of phases has no other structure of this formula, so none was compared."], "values": {"formation_energy_eV_per_atom": -0.264, "energy_above_hull_meV_per_atom": 94, "cohesive_energy_eV_per_atom": 5.64, "band_gap_eV": 0.0, "states_at_fermi_level_per_eV_per_atom": 0.73, "unenhanced_sommerfeld_coefficient_mJ_per_K2_per_mol_of_atoms": 1.71, "density_g_per_cm3": 6.7, "volume_Å3_per_atom": 21.19, "magnetic_order": "none", "dimensions_of_bonding": 3, "is_polar": false, "nearest_neighbours_Å": {"Zr–Rh": 2.66, "Sc–Rh": 3.0}, "neighbours": {"Sc": "2 Rh at 3.00 Å and 12 Zr at 3.16 to 3.42 Å", "Zr1": "1 Rh at 2.66 Å, 7 Zr at 2.89 to 3.29 Å and 3 Sc (2 at 3.16 and 1 at 3.38 Å)", "Zr2": "2 Rh at 2.94 Å, 8 Zr at 2.94 to 3.29 Å and 3 Sc (1 at 3.17 and 2 at 3.42 Å)", "Rh": "6 Zr (2 at 2.66 and 4 at 2.94 Å) and 2 Sc at 3.00 Å"}, "lowest_mixture_of_other_formulas": [{"formula": "Zr", "share_of_atoms": 0.667}, {"formula": "ScRh", "space_group": "Pm-3m", "share_of_atoms": 0.333, "formation_energy_eV_per_atom": -1.075, "structure_is_from": "the Materials Project"}], "energy_above_that_mixture_meV_per_atom": 94}, "structure": {"cell": {"a": 10.42, "b": 4.892, "c": 5.991, "beta": 123.64}, "sites": [["Sc", "2a", 0, 0, 0], ["Zr", "4i", 0.2928, 0, 0.6532], ["Zr", "4i", 0.3507, 0, 0.1924], ["Rh", "2c", 0, 0, 0.5]], "relaxed_in": "r²SCAN", "before_relaxation": {"source": "a calculated one from the Alexandria database", "space_group": "C2/m", "cell": {"a": 10.436, "b": 4.902, "c": 5.99, "beta": 123.62}, "sites": [["Sc", "2a", 0, 0, 0], ["Zr", "4i", 0.296, 0, 0.6549], ["Zr", "4i", 0.3495, 0, 0.1911], ["Rh", "2c", 0, 0, 0.5]]}}, "notes_on_the_results": {"notes": ["No lower state came from starting with parallel or opposed spins."]}, "run_times": {"relaxation_and_ground_state": ["The learned potential PET-MAD, first guess at the structure, which DFT may not use (6 atoms): 12 s on 4 vCPUs (AMD EPYC).", "r²SCAN single point, 10 runs (6 atoms): from 10 s (256 k-points, light settings) to 25 s (240 k-points, spin-polarised, light settings) on 4 vCPUs, summing to 2.9 min.", "r²SCAN single point, 2 runs (12 atoms, 128 k-points, spin-polarised, light settings): 11 to 15 s each on 16 vCPUs (AMD EPYC).", "r²SCAN relaxation (6 atoms, 336 k-points, 6 steps): 12 s on 16 vCPUs (AMD EPYC).", "r²SCAN single point with band energies (6 atoms, 384 k-points, bands at 482 k-points): 11 s on 16 vCPUs (AMD EPYC).", "Together these used 25 vCPU-minutes."]}}